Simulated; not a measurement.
{"what": "The least recoil energy that knocks SiH₂ off a surface, as in sputtering and in the ion step of plasma atomic layer etching", "surface": "Si₀.₅Ge₀.₅(100)-(2×1), with one H on each dimer atom, then modified (added HCl: 2 in the cell, or 1.6 per nm²)", "kick": "It's given to the group SiH₂, led by its Si, along the outward normal. All its atoms get the same velocity, whereas a real collision usually hits one. Of a recoil of the Si alone, only 93% would be the motion of the group as a whole, so its threshold could be quite different.", "series": "Other records change the material, its ending, the modifier, its coverage, the kicked atoms or the angle.", "method": "Born–Oppenheimer molecular dynamics in plane-wave PAW DFT, with r²SCAN in VASP, a cutoff of 400 eV and no dipole correction. It has a shifted 2×2 mesh, Gaussian smearing of 0.08 eV, whose free energy it follows, and the PAW files Cl, Ge, H and Si.", "search": "The kicked atoms are given one common velocity, and the rest start still, at 0 K. Velocity Verlet moves them on VASP's forces, with no thermostat and a time step that keeps each move under about 0.1 Å. As bonds stretch, the electrons are solved again from spin-polarised starts, and a lower state is taken. A trial near the threshold then goes back to about where that state became the lower. The energy that it still gains is added to the outward motion of the kicked atoms and their ligands. A trial ends once the leading atom has turned back, or has come clear, with whatever it carries, by 2.5 Å more than the covalent radii's sum and at least 4 Å, or by 0.8 Å less once it's over the whole slab and pulled by under 0.2 eV/Å. One that does neither in 1.6 ps or 700 steps, or that nears the slab's next image, counts as not leaving. One that is clear counts as leaving if it has energy to spare. That is its kinetic energy along the normal, less the binding that remains and the numerical drift of the total energy, of which a hot molecule, or one with atoms that weren't kicked, is charged only its rise's share. The binding comes from the slab and the fragment calculated apart, each neutral and as it stands. Kicks are tried until one that takes it off and one that doesn't lie within 6%. That assumes that a stronger kick never does less, which can fail where the atom runs into others or can take them with it. Where that seemed likely, a weaker kick was tried too.", "limits": "This is one site and one direction, and counts only the first flight. What leaves is taken to be neutral, and the electrons stay in their lowest state that was found. Their total spin is free to change, which a real flight may be too quick for, and would then cost more. There are no vibrations, which would spread the threshold, and no spin–orbit coupling, which would lower it for a heavy open-shell atom. It isn't the ion energy at which sputtering begins, since an ion passes on only part of its energy, and that has to be turned outwards.", "check_against_measurements": "Three thresholds in r²SCAN were checked against electron-beam damage. A threshold's largest part is the energy to free an atom, which was checked by 24 elements' cohesive energies, without zero-point or spin–orbit terms. In r²SCAN those are a mean of 0.36 eV (6%) off, and the differences between elements 0.51 eV (25%), of which 94% have the right sign. The three thresholds meet the marks that were set beforehand, and those differences miss theirs, of 20%. Neither check has a surface of this sort, so it's unchecked.", "slab": "Cl₂Ge₂₈H₂₆Si₂₈, over 122 Å². The slab was cut from the bulk crystal, with 7 atomic layers and an H-capped back. The lowest 2 layers and their H are held. Of the surface before its modification: The alloy is one random arrangement, with each layer half Ge and every dimer Si–Ge, whereas Ge gathers at a real face. The modified layer is the lowest, in r²SCAN+rVV10 in our DFT code, of those that learned potentials proposed after 4,022 trial structures. A plasma leaves a layer that is less ordered, and often thicker. Its lattice is r²SCAN+rVV10's, from our DFT code. Its free atoms were relaxed in r²SCAN in VASP, to a largest force of 0.04 eV/Å.", "threshold_in_r²SCAN": {"eV": 5.53, "between_eV": [5.377, 5.673], "found": "as the middle of those two kicks, to within 2.7%", "the_Si_leaves_just_above_it_as": "SiH₂", "ratio_to_the_frozen_removal_energy": 1.12}, "the_kicked_atoms": {"about": "In r²SCAN, before the kick. Bonds are judged by distance, up to 1.25 times the covalent radii's sum, but none is counted between a compound's cations, and only one for an H on a non-metal. Bader's charges scatter by about 0.1 e between like atoms, and divide a bond between the host's own atoms unreliably.", "kicked_mass_Da": 30.1, "depth_of_the_Si_under_the_highest_atom_Å": 1.87, "bonds_to_the_rest_Å": {"Si–Si": [2.34], "Si–Ge": [2.38]}, "bonds_within_the_group_Å": {"Si–H": [1.48, 1.49]}, "Bader_charges_e": {"the_kicked_Si": 1.35, "the_whole_group": 0.13, "mean_of_the_atoms_that_hold_it": {"Ge": -0.14, "Si": 0.09}}, "the_slab's_gap_on_these_k_points_eV": 1.73}, "frozen_removal_energy": {"about": "The energy to take the kicked atoms far away with every atom frozen, theirs and the slab's, as single points on the r²SCAN structure. The slab and the free atoms are each neutral, and each the lowest that a few starting spins led to. The other methods start from r²SCAN's electronic states, and only rVV10 has long-range dispersion. Nothing relaxes, so it's more than a desorption energy.", "eV": {"r²SCAN": 4.91, "r²SCAN+rVV10": 5.11, "PBEsol": 4.87, "RPBE": 4.13, "HSE06": 4.88}, "the_methods": "agree that it costs energy", "spread_eV": 0.98, "spread_%_of_r²SCAN's": 19.9, "moments_in_r²SCAN_μB": {"free SiH₂": 0, "the slab that is left": 0.0}}, "trials_in_r²SCAN": [{"kick_eV": 5.377, "outcome": "the Si turned back", "after_fs": 122, "steps_calculated": 63, "highest_rise_of_the_group's_centre_Å": 2.17, "gained_by_changes_of_spin_state_eV": 0.01, "drift_of_the_total_energy_%_of_the_kick": -0.2}, {"kick_eV": 5.673, "outcome": "SiH₂ leaves", "after_fs": 232, "steps_calculated": 110, "highest_rise_of_the_group's_centre_Å": 3.97, "kinetic_energy_along_the_normal_eV": 0.13, "binding_that_remains_eV": 0.03, "spare_eV": 0.09, "gained_by_changes_of_spin_state_eV": 0.01, "drift_of_the_total_energy_%_of_the_kick": 0.2}, {"kick_eV": 7.178, "outcome": "SiH₂ leaves", "after_fs": 67, "steps_calculated": 41, "highest_rise_of_the_group's_centre_Å": 3.06, "kinetic_energy_along_the_normal_eV": 2.02, "binding_that_remains_eV": 0.14, "spare_eV": 1.87, "gained_by_changes_of_spin_state_eV": 0.01, "drift_of_the_total_energy_%_of_the_kick": 0.2}], "the_slowest_flight_that_left": {"about": "In r²SCAN, after the kick of 5.673 eV. The rise, the kinetic energy and the pull are along the normal, for the centre of mass of the kicked atoms with any ligands that hung on them, less any that have broken away. Their moment is that within the PAW spheres, which hold only part of it.", "columns": ["fs", "rise_Å", "kinetic_energy_eV", "the_cell's_potential_energy_eV", "pull_back_eV_per_Å", "moment_μB"], "rows": [[8.95, 0.52, 4.8, 0.86, 2.92, 0.0], [19.46, 1.05, 3.04, 2.47, 3.47, 0.0], [33.43, 1.56, 1.39, 3.87, 2.6, 0.12], [52.35, 2.01, 0.58, 4.66, 1.11, 0.09], [85.35, 2.52, 0.26, 4.91, 0.33, 0.0], [131.55, 3.02, 0.14, 4.97, 0.01, 0.0], [182.15, 3.51, 0.14, 4.77, 0.03, 0.0]], "hardest_pull_eV_per_Å": 3.48, "at_a_rise_of_Å": 0.96, "as_SiH₂_comes_clear": {"angle_from_the_normal_deg": 24, "kinetic_energy_of_its_sideways_motion_eV": 0.02, "kinetic_energy_of_its_rotation_and_vibration_eV": 0.08, "kinetic_energy_of_the_slab_eV": 0.5, "largest_move_of_an_atom_of_the_slab_Å": 0.63}}, "tests_of_the_method": {"The frozen removal energy in r²SCAN on a Γ-centred 3×3 mesh": {"eV": 4.91, "difference_eV": -0.01, "difference_%": -0.1}}, "structure": {"about": "In Å, with atoms counted from 0.", "cell": [[11.067, 0.0, 0.0], [0.0, 11.067, 0.0], [0.0, 0.0, 25.1]], "symbols": ["Si", "Si", "Ge", "Si", "Ge", "Si", "Ge", "Ge", "Ge", "Si", "Ge", "Si", "Si", "Si", "Ge", "Ge", "H", "H", "H", "H", "H", "H", "H", "H", "H", "H", "H", "H", "H", "H", "H", "H", "Si", "Ge", "Ge", "Si", "Ge", "Si", "Si", "Ge", "Si", "Ge", "Si", "Ge", "Si", "Ge", "Ge", "Si", "Ge", "Si", "Si", "Ge", "Si", "Ge", "Ge", "Si", "Ge", "Si", "Si", "Ge", "Ge", "Ge", "Si", "Si", "Si", "Ge", "Si", "Ge", "Si", "Ge", "Si", "Ge", "H", "H", "H", "H", "H", "H", "H", "H", "H", "Cl", "H", "Cl"], "positions": [[8.3, 5.533, 2.959], [0.0, 8.3, 2.959], [8.3, 0.0, 2.959], [0.0, 2.767, 2.959], [2.767, 5.533, 2.959], [5.533, 8.3, 2.959], [2.767, 0.0, 2.959], [5.533, 2.767, 2.959], [9.683, 4.15, 4.343], [1.383, 6.917, 4.343], [9.683, 9.683, 4.343], [1.383, 1.383, 4.343], [4.15, 4.15, 4.343], [6.917, 6.917, 4.343], [4.15, 9.683, 4.343], [6.917, 1.383, 4.343], [7.483, 4.721, 2.046], [9.133, 6.326, 2.044], [0.831, 9.102, 2.049], [10.237, 7.505, 2.044], [7.467, 10.225, 2.018], [9.121, 0.841, 2.006], [10.257, 1.954, 2.036], [0.807, 3.582, 2.037], [3.584, 6.371, 2.0], [1.93, 4.685, 2.029], [6.342, 9.119, 2.042], [4.724, 7.488, 2.036], [1.928, 10.234, 2.017], [3.598, 0.842, 2.015], [6.372, 3.599, 2.017], [4.704, 1.916, 2.021], [0.049, 5.53, 5.699], [2.747, 8.297, 5.746], [11.084, 0.041, 5.763], [2.728, 2.791, 5.673], [5.541, 5.517, 5.719], [8.274, 8.293, 5.679], [5.531, 11.053, 5.716], [8.313, 2.749, 5.781], [1.367, 4.13, 7.085], [4.162, 6.917, 7.177], [1.429, 9.734, 7.109], [4.085, 1.355, 7.037], [6.911, 4.141, 7.098], [9.69, 6.928, 7.026], [6.908, 9.66, 7.117], [9.713, 1.405, 7.179], [2.73, 5.488, 8.548], [5.558, 8.285, 8.57], [2.765, 11.057, 8.511], [5.497, 2.732, 8.429], [8.278, 5.542, 8.357], [11.097, 8.372, 8.433], [8.34, 11.059, 8.552], [0.018, 2.785, 8.498], [4.192, 4.113, 9.95], [6.983, 6.843, 9.826], [4.173, 9.699, 9.853], [6.876, 1.397, 9.919], [9.645, 4.231, 9.835], [1.328, 6.947, 9.924], [9.732, 9.654, 9.903], [1.363, 1.369, 9.832], [6.088, 5.058, 11.089], [8.782, 7.803, 11.1], [5.622, -0.146, 11.226], [7.799, 3.3, 11.135], [10.513, 6.071, 11.107], [2.888, 8.249, 11.25], [-0.124, 11.203, 11.175], [2.63, 2.803, 11.27], [8.175, 3.0, 12.599], [3.858, 7.253, 11.91], [4.914, 0.511, 12.351], [-1.109, 12.174, 11.73], [2.177, 9.019, 12.374], [8.39, 8.122, 12.555], [0.587, 10.59, 12.324], [3.296, 2.031, 12.419], [6.595, -1.113, 11.806], [5.723, 5.546, 13.075], [1.647, 3.811, 11.893], [10.888, 5.603, 13.093]], "held_atoms": [0, 1, 2, 3, 4, 5, 6, 7, 8, 9, 10, 11, 12, 13, 14, 15, 16, 17, 18, 19, 20, 21, 22, 23, 24, 25, 26, 27, 28, 29, 30, 31], "kicked_atoms": [66, 74, 80], "direction_of_the_kick": [0, 0, 1], "moves_of_over_0.2_Å_by_the_end_of_the_trial_at_5.673_eV": {"Si 58": [0.2, 0.26, -0.21], "Ge 59": [-0.41, -0.36, 0.14], "Ge 60": [-0.11, -0.08, 0.19], "Ge 61": [0.16, 0.15, 0.19], "Si 66": [-0.52, -0.42, 4.0], "Ge 67": [-0.22, -0.3, 0.08], "Ge 69": [0.28, 0.32, 0.06], "Ge 71": [0.17, -0.16, 0.14], "H 72": [-0.17, -0.22, 0.08], "H 73": [0.28, 0.28, 0.0], "H 74": [-0.95, -0.07, 2.87], "H 76": [0.29, 0.27, 0.09], "H 79": [0.36, -0.34, -0.15], "H 80": [-0.64, 1.58, 4.16], "H 82": [0.28, -0.32, 0.47]}}, "run_times": ["r²SCAN relaxation in VASP (84 atoms): 218 s on 32 vCPUs (AMD EPYC).", "single point in VASP (r²SCAN), 6 runs (81 to 84 atoms): 76 to 621 s each on 32 vCPUs (AMD EPYC, Intel Xeon).", "single points of a free atom or molecule in VASP, in several spin states (r²SCAN), 3 runs (3 atoms): 29 to 48 s each on 16 vCPUs (AMD EPYC).", "a leg of a r²SCAN trajectory in VASP, 4 runs (84 atoms): 1,887 to 4,561 s each on 32 vCPUs (AMD EPYC, Intel Xeon).", "single points in VASP (r²SCAN, r²SCAN+rVV10, PBEsol, RPBE), 2 runs (81 to 84 atoms): 129 to 588 s each on 32 vCPUs (AMD EPYC, Intel Xeon).", "single points of a free atom or molecule in VASP, in several spin states (r²SCAN, r²SCAN+rVV10, PBEsol, RPBE) (3 atoms): 54 s on 16 vCPUs (AMD EPYC).", "r²SCAN single point in VASP, with Bader's charges by critic2 (84 atoms): 147 s on 32 vCPUs (Intel Xeon).", "single points in VASP (r²SCAN, HSE06), 2 runs (81 to 84 atoms): 1,269 to 2,950 s each on 32 vCPUs (AMD EPYC, Intel Xeon).", "single points of a free atom or molecule in VASP, in several spin states (r²SCAN, HSE06) (3 atoms): 57 s on 16 vCPUs (AMD EPYC)."]}